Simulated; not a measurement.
{"what": "the N 1s, Ge 2p and O 1s XPS lines at a defect", "defect": "a dangling bond on Ge, backed by three Ge", "passivant": "N in place of the Ge", "place": "0.5 Å into the Ge from interface 2, the lower (001) face of Ge under Al₂O₃", "stack": "Al₂O₃ on Ge(001)", "series": ["XPS lines: one dangling bond's passivants (at H116, a dangling bond on Ge, backed by three Ge) in a stack of Al₂O₃ on Ge(001), by the passivant", "XPS lines: N in place of the Ge on the dangling bonds in a stack of Al₂O₃ on Ge(001)"], "model": "The clean cell has 242 atoms and is 11.4 × 11.4 Å in the plane. It repeats 17 Å of Ge and 13 Å of amorphous Al₂O₃, with no vacuum. The cell is a periodic stack of 17 Å of Ge(001), at its own r²SCAN lattice in the plane, and 13 Å of amorphous Al₂O₃, of about 3.1 g/cm³. The channel's two faces have 25 Ge–O and 4 Ge–H bonds, and 2 Ge–Ge between their own atoms. The film has just enough oxygen to close every shell. The learned potentials NEP89 and PET-MAD melted the film and cooled it over about 140 ps, with restraints that kept the faces' chosen bonds, the layers and a small dipole, and kept it from crystallising. It was chosen from several such quenches for a clean gap and a weak field in the channel, in r²SCAN. r²SCAN made and undid 12 defects in it, to let it settle, and relaxed its atoms and its period. A real interface has many local structures, and this is only one model. ", "method": "XPS binding energies by ΔSCF in VASP 6.6.1, with plane waves to 420 eV and PAW potentials, in the screened hybrid HSE06, the meta-GGA r²SCAN and the GGA PBEsol, each self-consistent. A binding energy is the total energy with one core electron taken from one atom, less the ground state's, with the atoms held. The valence electrons relax about the hole. The hole is spherical and has no spin, and the other core electrons are frozen, so there are no multiplets, spin–orbit splittings, satellites or widths. The structures were relaxed beforehand in our DFT code's HSE06. The runs have the one k-point (¼, ¼, ¼). The electron leaves the cell, and the hole's periodic images are removed by this study's own solution of Komsa and Pasquarello's model, with the layers' calculated optical permittivities. That leaves a lone hole at its nearest interface, with the thick layer on each side going on for ever, and with any layer of under 8.5 Å between them as it is. No layer has free carriers. The defect has the lowest form that a search found near its site, from starts that were built by rule or proposed by learned potentials. It's named as it was built, and its bonds show what it became. Only a few of the added and near atoms have a hole. Most near ones were picked for a bond to an added atom or for the largest change of their potential in our DFT code, so they aren't typical. Each charge has the spin that a search for lower electronic states found in our DFT code, and keeps it with the hole. Of the charges that stayed at the defect, those given are up to three that HSE06 has lowest as the Fermi level crosses the gap of Ge, with the one at its top, and the neutral one of a bare O vacancy. None under −4 was tried, and those over +4 only for some impurities and added protons. The defect's own images are removed by that model too, with static permittivities, and its cell is lined up with the clean stack at the far atoms. The PAW files are Al_GW, Ge_d_GW, H, N and O. VASP's warning from BRMIX comes once, as a charged cell's run starts from neutral atoms' densities, and is harmless there. Where mixing didn't settle, a run went on by direct minimisation, and any error from FEXCP is that first try's.", "known_errors": "Against measurements, this study's HSE06 values (r²SCAN's at metals) were off on average by 0.32 eV (28.4%) in 55 shifts of atoms at interfaces or defects (with the right sign in 50 of the 51 of 0.3 eV or more), 0.33 eV (12.1%) in 16 shifts between layers (with the right sign in 16 of the 16 of 0.3 eV or more) and 0.42 eV (42% of a typical shift of 1 eV) in 38 lines counted from another element's or from a metal's Fermi level. Our marks are 25% with nine right signs in ten for each of the first two groups, and 0.5 eV for the third. By those, the first misses. Without GeO₂'s values, whose miss led us to change Ge's PAW file, the first group was 0.29 eV (26.6%) off, and the first misses. 49 more measured values have no calculated one. A measured peak's assignment to a bonding is itself often inferred, and some were measured on another shell, as Ga's and Ge's 3d. Of the shifts in the first two groups, Ge's 5 were 0.70 eV (39%) off, too small; O's 12 were 0.50 eV (32.1%) off. As a test of the frozen core, HSE06's shifts between gas molecules were set against all-electron ΔSCF in PySCF: N 1s was, on average over 5 shifts, 0.07 eV (2%) off; Ge 2p was, on average over 4 shifts, 0.04 eV (1%) too large; O 1s was, on average over 15 shifts, 0.02 eV (1%) off. In r²SCAN, a cell of twice the area moved six shifts in three clean stacks by up to 0.04 eV (4% of a shift of 1 eV), and a 4 × 4 mesh of k-points by up to 0.01. A shift between two layers includes this model's interface dipole. Its error can only be judged from the band offsets, which have the functional's own error too. In our DFT code's HSE06 its barrier for holes from Ge into amorphous Al₂O₃, as a mean over its interfaces, is 0.90 eV (28%) under one laboratory's measurement. Over this study's defects the size checks average 0.02, 0.03 and 0.07 eV at charges 0, ±1 and ±2 (about 9, 3 and 6% of the initial-state changes), though far-reaching forms have none. At ±3 and ±4, where few have one, the correction for the defect's images averages 0.4 eV (25%). No higher charge has one, so those are the least sure. ", "notes": ["An unpaired electron splits the lines of the atoms that it lies on, and the values are of the mean.", "A hole and its periodic images can pull an empty level under the filled ones, and the lowest state then has electrons in that level, which sudden photoemission need not put there. Where that happened or was likely, or the run didn't settle, the value is instead that of the state which direct minimisation reaches from the ground state's orbitals, with no empty bands, of which VASP warns. That is so in PBEsol for N243 in charge 0.", "No value is given where the hole pulls an empty level under the filled ones, and draws electrons into it, which sudden photoemission need not do. That is so in PBEsol for Ge16 in charge 0.", "No value is given where the ground state's electrons don't lie as in the state that was relaxed. That is so in PBEsol for N243 in charge −1, Ge16 in charge −1 and O108 in charge −1."], "conventions": "A shift is positive where the binding energy is higher, and counts from a layer's mean line in the clean stack: Ge 2p from that of the Ge and O 1s from that of the amorphous Al₂O₃. A mean line is that of the layer's regular inner atoms, with their mean initial state and the mean screening of up to three of them. A shift's initial-state part is that of the core's Kohn–Sham level in the ground state, and its final-state part is the rest, which comes from how the hole is screened. Each binding energy is calculated as a difference from the same line in a gas, and put on an absolute scale by the measured N 1s at 405.56 eV in NH₃ (as given in Huang, J. Chem. Theory Comput., 20, 7990, 2024) and O 1s at 539.9 eV in H₂O (as given in Huang, J. Chem. Theory Comput., 20, 7990, 2024). A shift uses no measured value. The valence edge of Ge is its bulk's, at the layer's middle in the clean stack, in each functional's own bands, and a crystal's includes spin–orbit coupling. Its distance from this cell's last filled level is our DFT code's, with r²SCAN's for PBEsol. A measurement from the Fermi level is higher by that level's height over the edge. An IAO charge is an atom's charge in our DFT code's intrinsic atomic orbitals, in HSE06, without the hole. Atoms keep their numbers in the clean stack. A depth counts from the plane that divides two layers, which an interface's own atoms can lie on either side of. Interface 1 is the upper (001) face of Ge under Al₂O₃. Interface 2 is the lower (001) face of Ge under Al₂O₃. Added atoms follow the last. A change is an atom's binding energy with the defect, less its own in the clean stack. Places in Å count from the defect's centre, with z across the layers. In the model of the images the defect is three Gaussian charges of either sign, at that centre and 4 Å above and below it, which add up to its own and are fitted to the far atoms' levels.", "mean_lines_of_the_clean_stack": [{"line": "Ge 2p", "layer": "Ge", "inner_atoms": 64, "of_which_a_hole_counts_in_the_mean": 1, "shift_eV": "the zero", "Ge 2p binding energy from the valence edge of Ge, less that of gaseous GeH₄ from the vacuum, eV": {"HSE06": -7.52, "r²SCAN": -7.44, "PBEsol": -7.23}, "standard_deviation_of_their_initial_state_shifts_in_PBEsol_eV": 0.06, "slope_of_the_layer's_initial_state_shifts_along_z_in_PBEsol_eV_per_nm": 0.0, "part of the line that is screening by the other layers, in the continuum model, eV": 0.02}, {"line": "O 1s", "layer": "amorphous Al₂O₃", "inner_atoms": 52, "of_which_a_hole_counts_in_the_mean": 3, "shift_eV": "the zero", "O 1s binding energy from the valence edge of Ge, eV": {"HSE06": 530.68, "r²SCAN": 530.97, "PBEsol": 531.19}, "standard_deviation_of_their_initial_state_shifts_in_PBEsol_eV": 0.46, "slope_of_the_layer's_initial_state_shifts_along_z_in_PBEsol_eV_per_nm": 0.0, "part of the line that is screening by the other layers, in the continuum model, eV": -0.18}], "the_same_atoms_in_the_clean_stack": [{"atom": "Ge16", "place": "2.0 Å into the Ge from interface 2", "bonds_angstrom": {"Ge6": 2.424, "Ge21": 2.445, "Ge24": 2.451, "Ge7": 2.465}, "iao_charge": -0.06, "Ge 2p shift, eV": {"HSE06": -0.06, "r²SCAN": -0.08, "PBEsol": -0.08}, "parts_of_PBEsol's_shift_eV": {"initial_state": -0.11, "final_state": 0.03}}, {"atom": "O108", "place": "0.5 Å into the amorphous Al₂O₃ from interface 2", "bonds_angstrom": {"Ge2": 1.909, "Ge1": 1.909, "Al183": 1.913}, "bond_angles_degrees": [117, 119, 123], "iao_charge": -0.76, "O 1s shift, eV": {"HSE06": 0.68, "r²SCAN": 0.57, "PBEsol": 0.49}, "parts_of_PBEsol's_shift_eV": {"initial_state": 1.94, "final_state": -1.45}}], "with_the_defect": [{"charge": "0", "net_spin_moment_mu_B": 0, "Fermi levels at which our DFT code's HSE06 has it lowest of the charges that stayed at the defect, in eV over the valence edge of Ge where that layer comes nearest, in a gap of 0.67 eV": [0.0, 0.59], "place": "1.2 Å into the Ge from interface 2", "new_bonds_angstrom": {"Ge3–N243": 1.92, "Ge9–N243": 1.92, "Ge16–N243": 1.92}, "broken_bonds_angstrom": {"O121–Al218": 2.48}, "atoms_with_a_hole": [{"atom": "N243", "which": "added", "place": "1.2 Å into the Ge from interface 2", "bonds_angstrom": {"Ge16": 1.917, "Ge9": 1.917, "Ge3": 1.924}, "bond_angles_degrees": [113, 116, 122], "iao_charge": -0.83, "N 1s binding energy from the valence edge of Ge, eV": {"HSE06": 397.08, "r²SCAN": 397.12, "PBEsol": 397.43}}, {"atom": "Ge16", "which": "bonded to the added N", "place": "1.9 Å into the Ge from interface 2", "bonds_angstrom": {"N243": 1.917, "Ge24": 2.459, "Ge21": 2.541, "Ge7": 2.601}, "iao_charge": 0.36, "Ge 2p shift, eV": {"HSE06": 0.5, "r²SCAN": 0.38}, "change_eV": {"HSE06": 0.57, "r²SCAN": 0.46}}, {"atom": "O108", "which": "4.2 Å from the defect's centre", "place": "0.6 Å into the amorphous Al₂O₃ from interface 2", "bonds_angstrom": {"Al183": 1.895, "Ge2": 1.904, "Ge1": 1.907}, "bond_angles_degrees": [117, 121, 122], "iao_charge": -0.77, "O 1s shift, eV": {"HSE06": 0.65, "r²SCAN": 0.54, "PBEsol": 0.47}, "parts_of_PBEsol's_shift_eV": {"initial_state": 1.89, "final_state": -1.42}, "change_eV": {"HSE06": -0.03, "r²SCAN": -0.02, "PBEsol": -0.03}, "parts_of_PBEsol's_change_eV": {"initial_state": -0.04, "final_state": 0.01}}], "near_atoms_angstrom": {"N243": [0.0, 0.0, 0.0], "Ge16": [-1.67, 0.68, 0.65], "Ge9": [0.71, -1.69, 0.57], "Ge3": [1.36, 1.32, -0.34], "O113": [1.74, 1.69, -2.02], "Ge17": [2.27, -0.74, 2.22], "Ge24": [-0.7, 2.17, 2.34], "O137": [1.18, -0.49, -3.27], "Ge11": [0.64, 3.41, 0.76], "Ge12": [3.52, 0.63, 0.63], "Ge27": [0.81, 0.7, 3.57], "Ge1": [2.43, -3.03, -0.82], "Ge21": [-3.42, -0.68, 1.9], "Ge22": [-0.62, -3.4, 1.96], "Ge7": [-3.33, 2.27, -0.57], "O115": [-2.32, -2.95, -1.76], "O108": [3.42, -1.74, -1.81]}, "PBEsol's initial-state changes of the near atoms' lines, with no hole, eV": {"Ge16 2p": 0.41, "Ge9 2p": 0.3, "Ge3 2p": 0.32, "O113 1s": 0.31, "Ge17 2p": -0.04, "Ge24 2p": 0.0, "O137 1s": -0.1, "Ge11 2p": 0.05, "Ge12 2p": 0.06, "Ge27 2p": 0.01, "Ge1 2p": 0.0, "Ge21 2p": 0.09, "Ge22 2p": 0.05, "Ge7 2p": 0.0, "O115 1s": -0.05, "O108 1s": -0.04}}, {"charge": "−1", "net_spin_moment_mu_B": 1, "Fermi levels at which our DFT code's HSE06 has it lowest of the charges that stayed at the defect, in eV over the valence edge of Ge where that layer comes nearest, in a gap of 0.67 eV": [0.59, 0.66], "place": "1.2 Å into the Ge from interface 2", "new_bonds_angstrom": {"Ge3–N243": 1.91, "Ge9–N243": 1.92, "Ge16–N243": 1.92}, "broken_bonds_angstrom": {"O121–Al218": 2.6}, "atoms_with_a_hole": [{"atom": "N243", "which": "added", "place": "1.2 Å into the Ge from interface 2", "bonds_angstrom": {"Ge3": 1.908, "Ge9": 1.917, "Ge16": 1.921}, "bond_angles_degrees": [114, 115, 122], "iao_charge": -0.84, "N 1s binding energy from the valence edge of Ge, eV": {"HSE06": 396.5, "r²SCAN": 396.62}}, {"atom": "Ge16", "which": "bonded to the added N", "place": "1.8 Å into the Ge from interface 2", "bonds_angstrom": {"N243": 1.921, "Ge24": 2.473, "Ge21": 2.542, "Ge7": 2.583}, "iao_charge": 0.32, "Ge 2p shift, eV": {"HSE06": -0.15, "r²SCAN": -0.15}, "change_eV": {"HSE06": -0.08, "r²SCAN": -0.08}}, {"atom": "O108", "which": "4.2 Å from the defect's centre", "place": "0.6 Å into the amorphous Al₂O₃ from interface 2", "bonds_angstrom": {"Al183": 1.88, "Ge2": 1.906, "Ge1": 1.918}, "bond_angles_degrees": [116, 121, 122], "iao_charge": -0.77, "O 1s shift, eV": {"HSE06": 0.33, "r²SCAN": 0.25}, "change_eV": {"HSE06": -0.35, "r²SCAN": -0.31}}], "near_atoms_angstrom": {"N243": [0.0, 0.0, 0.0], "Ge3": [1.35, 1.32, -0.28], "Ge9": [0.69, -1.7, 0.56], "Ge16": [-1.69, 0.66, 0.62], "O113": [1.74, 1.71, -1.98], "Ge17": [2.24, -0.77, 2.24], "Ge24": [-0.75, 2.14, 2.36], "O137": [1.18, -0.47, -3.23], "Ge11": [0.62, 3.4, 0.82], "Ge12": [3.51, 0.64, 0.69], "Ge27": [0.78, 0.7, 3.59], "Ge1": [2.43, -3.02, -0.78], "Ge21": [-3.43, -0.65, 1.93], "Ge22": [-0.61, -3.4, 2.0], "Ge7": [-3.37, 2.27, -0.51], "O115": [-2.33, -2.94, -1.72], "O108": [3.43, -1.72, -1.78]}}, {"charge": "−2", "net_spin_moment_mu_B": 0, "Fermi levels at which our DFT code's HSE06 has it lowest of the charges that stayed at the defect, in eV over the valence edge of Ge where that layer comes nearest, in a gap of 0.67 eV": [0.66, 0.67], "place": "1.2 Å into the Ge from interface 2", "new_bonds_angstrom": {"Ge3–N243": 1.9, "Ge9–N243": 1.92, "Ge16–N243": 1.92}, "broken_bonds_angstrom": {"O121–Al218": 2.64}, "atoms_with_a_hole": [{"atom": "N243", "which": "added", "place": "1.2 Å into the Ge from interface 2", "bonds_angstrom": {"Ge3": 1.9, "Ge9": 1.915, "Ge16": 1.92}, "bond_angles_degrees": [115, 116, 121], "iao_charge": -0.85, "N 1s binding energy from the valence edge of Ge, eV": {"HSE06": 396.05, "r²SCAN": 396.21, "PBEsol": 396.66}}, {"atom": "Ge16", "which": "bonded to the added N", "place": "1.8 Å into the Ge from interface 2", "bonds_angstrom": {"N243": 1.92, "Ge24": 2.488, "Ge21": 2.543, "Ge7": 2.573}, "iao_charge": 0.29, "Ge 2p shift, eV": {"HSE06": -0.61, "r²SCAN": -0.55, "PBEsol": -0.44}, "parts_of_PBEsol's_shift_eV": {"initial_state": -0.35, "final_state": -0.09}, "change_eV": {"HSE06": -0.55, "r²SCAN": -0.48, "PBEsol": -0.36}, "parts_of_PBEsol's_change_eV": {"initial_state": -0.24, "final_state": -0.12}}, {"atom": "O108", "which": "4.2 Å from the defect's centre", "place": "0.6 Å into the amorphous Al₂O₃ from interface 2", "bonds_angstrom": {"Al183": 1.865, "Ge2": 1.908, "Ge1": 1.926}, "bond_angles_degrees": [115, 121, 122], "iao_charge": -0.77, "O 1s shift, eV": {"HSE06": 0.09, "r²SCAN": 0.04, "PBEsol": 0.03}, "parts_of_PBEsol's_shift_eV": {"initial_state": 1.47, "final_state": -1.44}, "change_eV": {"HSE06": -0.59, "r²SCAN": -0.53, "PBEsol": -0.46}, "parts_of_PBEsol's_change_eV": {"initial_state": -0.47, "final_state": 0.01}}], "near_atoms_angstrom": {"N243": [0.0, 0.0, 0.0], "Ge3": [1.34, 1.32, -0.25], "Ge9": [0.65, -1.71, 0.55], "Ge16": [-1.71, 0.63, 0.6], "O113": [1.74, 1.71, -1.94], "Ge17": [2.21, -0.8, 2.26], "Ge24": [-0.8, 2.11, 2.38], "O137": [1.18, -0.46, -3.2], "Ge11": [0.6, 3.38, 0.87], "Ge12": [3.5, 0.64, 0.73], "Ge27": [0.76, 0.68, 3.61], "Ge1": [2.43, -3.02, -0.75], "Ge21": [-3.44, -0.64, 1.96], "Ge22": [-0.61, -3.41, 2.04], "Ge7": [-3.4, 2.26, -0.46], "O115": [-2.35, -2.93, -1.69], "O108": [3.42, -1.72, -1.75]}, "PBEsol's initial-state changes of the near atoms' lines, with no hole, eV": {"Ge3 2p": -0.19, "Ge9 2p": -0.3, "Ge16 2p": -0.24, "O113 1s": -0.04, "Ge17 2p": -0.44, "Ge24 2p": -0.42, "O137 1s": -0.34, "Ge11 2p": -0.38, "Ge12 2p": -0.37, "Ge27 2p": -0.36, "Ge1 2p": -0.44, "Ge21 2p": -0.32, "Ge22 2p": -0.36, "Ge7 2p": -0.46, "O115 1s": -0.38, "O108 1s": -0.47}}], "agreement_of_the_functionals_on_the_changes": {"margin": 0.1, "all methods": {"on_each_atom's_sign": {"agree": 4, "disagree": 0, "too_close_to_tell": 2}, "on_each_pair's_order": {"agree": 13, "disagree": 0, "too_close_to_tell": 2}}, "r²SCAN against HSE06": {"on_each_atom's_sign": {"agree": 4, "disagree": 0, "too_close_to_tell": 2}, "on_each_pair's_order": {"agree": 13, "disagree": 0, "too_close_to_tell": 2}, "mean_difference": 0.0117, "mean_absolute_difference_as_percent_of_the_mean_size": 13.4, "mean_absolute_difference_in_changes_between_atoms_as_percent_of_their_mean_size": 14.5}, "PBEsol against HSE06": {"on_each_atom's_sign": {"agree": 2, "disagree": 0, "too_close_to_tell": 1}, "on_each_pair's_order": {"agree": 2, "disagree": 0, "too_close_to_tell": 1}, "mean_difference": 0.107, "mean_absolute_difference_as_percent_of_the_mean_size": 27.4, "mean_absolute_difference_in_changes_between_atoms_as_percent_of_their_mean_size": 33.9}}, "median minutes for one hole on 32 CPUs, with each functional starting from the last one's orbitals": {"PBEsol": 8.9, "r²SCAN": 11.5, "HSE06": 85.9}, "run_times": ["single points of the ground state in VASP, in PBEsol, then r²SCAN, then HSE06, 4 runs (241 to 242 atoms): 6,263 to 13,829 s each on 32 vCPUs (AMD EPYC, Intel Xeon).", "single points with a core hole in VASP, in PBEsol, then r²SCAN, then HSE06, 15 runs (241 to 242 atoms): 3,131 to 12,195 s each on 32 vCPUs (AMD EPYC, Intel Xeon).", "single points with a core hole and no empty bands in VASP, from PBEsol's ground state, in PBEsol, 2 runs (241 atoms): 689 to 1,519 s each on 32 vCPUs (AMD EPYC, Intel Xeon)."]}